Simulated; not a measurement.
{"formula": "Pd9Au2In", "space_group": "P4/mmm", "property": "Bader charges", "method": {"name": "r²SCAN, with Bader's analysis of the density", "program": "our DFT code", "known_error": "In our tests on over 100 crystals, our DFT code's and VASP's mean charges of an element differed by 0.01 e in the median, and by about 0.3 e at most, in perchlorates, where our DFT code's match a calculation with all the electrons."}, "notes": ["Sites are numbered by element in the order of the structure's list, and are given only where an element's atoms differ by 0.05 e or more.", "A Bader charge is not an oxidation state: in a salt it's usually smaller, and in an alloy it also counts how the atoms share the space.", "Our own script averages the atoms' charges, and gives any maximum of the density on a bond between two like atoms of a non-metal or metalloid to those atoms.", "Electrons between the atoms, as in an electride, count as an atom's unless the density has a maximum there.", "The values leave out spin–orbit coupling."], "structure": {"cell": {"a": 3.983, "c": 11.847}, "sites": [["Pd", "1a", 0, 0, 0], ["Pd", "2e", 0, 0.5, 0.5], ["Pd", "2g", 0, 0, 0.3338], ["Pd", "4i", 0, 0.5, 0.1668], ["Au", "2h", 0.5, 0.5, 0.334], ["In", "1c", 0.5, 0.5, 0]], "relaxed_in": "r²SCAN", "starting_structure": "a calculated one from the Alexandria database"}, "values": {"mean_charges_e": {"Pd": -0.06, "Au": -0.16, "In": 0.88}, "charges_of_unlike_sites_e": {"Pd1": -0.24, "Pd2": 0.05, "Pd3": 0.03, "Pd4": -0.12}, "mean_basin_volumes_Å3": {"Pd": 15.5, "Au": 17.3, "In": 14.2}}, "ground_state": {"method": "r²SCAN", "program": "our DFT code", "energy_above_hull_meV_per_atom": 10, "magnetic_order": "none"}, "run_times": {"this_property": ["Our DFT code, r²SCAN single point with Bader charges (12 atoms, 486 k-points): 45 s on 4 vCPUs (Intel Xeon)."]}}